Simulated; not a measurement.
{"material": "Pm-3m PrHg(111) on Fm-3m Ir(111)", "family": "joints between two conductors", "design": {"substrate": "Ir", "film": "PrHg", "fit": 1}, "method": "One abrupt interface between two stoichiometric slabs in vacuum, at 0 K, with the film strained to the substrate. Indices are on the axes of each space group's standard setting. Each crystal was relaxed beforehand in r²SCAN+rVV10 in VASP. The learned potential PET-MAD ranked its faces and endings, and with D3 chose the arrangement, and but for magnetic metals and some other magnets set the film's thinning and inner displacements and each slab's far face, which DFT holds as they are. r²SCAN+rVV10 in our DFT code (PAW, 480 eV, dipole correction) relaxed up to 6 Å on each side of the interface, and the same atoms of each slab alone, for up to three pairs of endings. The values are those of the pair with the highest work of separation less the cost of its two cuts, which is the potential's less what the bare slabs gain in DFT.", "check_against_measurements": {"summary": "The works were compared with published values for 30 pairs. The 6 pairs of solid elements, whose values rest on estimated surface energies, were 0.27 J/m² off (root mean square), but the 24 of a metal on a carbide, nitride or boride, mostly measured as liquid drops and then raised by 28% (the median by which the solid metals' calculated surface energies exceed their liquids' measured surface tensions), were 1.3 J/m² too high on average, and their differences hardly beat predicting none (1.15 against 1.26 J/m²). The work functions of 41 faces, nearly all of elements, were 0.31 eV off, and 0.11 eV too low on average. Works between other compounds, and the distance, are unchecked. About a fifth of the library was added after this comparison: most of its magnets, ordered alloys and semimetals, every crystal of over 24 atoms, and those with Pr, Nd or a noble gas.", "properties": {"work of separation": {"bar": "missed, with an error in a change of 1.18 J/m², against a bar of 0.45 and 1.44 for predicting no change", "least_change_taken_as_resolved": "1.45 J/m²"}, "contact potential": {"bar": "missed, with an error in a change of 0.41 eV, against a bar of 0.30 and 0.82 for predicting no change", "least_change_taken_as_resolved": "0.45 eV"}}}, "warnings": ["The 4f electrons of Pr are held in the core, as for a trivalent atom, by pslibrary's PAW files with an added f projector that was set by agreement with VASP.", "Nothing tests how far the two crystals would react in time, or whether this interface could be grown. Other faces, endings or oxygen contents can give very different values."], "caution": "Some of these results are doubtful; see the notes after them.", "substrate": {"formula": "Ir", "space_group": "Fm-3m", "lattice_lengths_A": [3.833, 3.833, 3.833], "face": "(111)", "cells_in_the_ending": 1, "outer_planes_before_relaxing": "Ir, Ir at 2.2 Å", "bare_work_function_eV": 5.63}, "film": {"formula": "PrHg", "space_group": "Pm-3m", "lattice_lengths_A": [3.825, 3.825, 3.825], "face": "(111)", "cells_in_the_ending": 1, "outer_planes_before_relaxing": "Pr, Hg at 1.1 Å, Pr at 2.2 Å", "on_the_relaxed_bare_face": "each element's outermost atom lies at a depth of 0.0 Å for Pr and 0.7 Å for Hg", "note": "The lattice lengths are the unstrained crystal's, and the bare levels the strained film's.", "bare_work_function_eV": 2.65}, "fit": "1 cell of PrHg(111) on 4 of Ir(111), with [01-1] along [10-1], in 25.4 Å² and 36 atoms; the film is strained by +0.2% and +0.2% in the plane and +0.0% along its normal", "values": {"work_of_separation_J_per_m2": 3.27, "shortest_distance_across_A": 2.57, "contact_potential_eV": -2.99}, "standard_errors": {"contact_potential_eV": 0.51, "shortest_distance_across_A": 0.12}, "definitions": {"work_of_separation_J_per_m2": "The energy to part the interface into two relaxed slabs, with the film still strained.", "shortest_distance_across_A": "The shortest distance between an atom of the substrate and one of the film.", "contact_potential_eV": "The film's work function less the substrate's, on the bare faces that join.", "standard_errors": "Rough allowances for tied endings, a field in a slab, charge in r²SCAN's bands or a semimetal's gap on the k-mesh. They aren't statistical, and leave out the method's own error."}, "search": ["the learned potential PET-MAD, with D3's dispersion, relaxed 32 placings of 2 pairs of endings, and has a work of separation of 3.41 J/m² for this one", "PrHg ends, before relaxing and in one cell of its face, in Pr, Hg at 1.1 Å, Pr at 2.2 Å", "the potential has no spin, and was given La in place of Pr"], "other_endings": ["in the same DFT with PrHg ending in Hg, Pr at 1.1 Å, Hg at 2.2 Å, which ranks 0.01 J/m² behind: contact potential −1.98 eV and work of separation 3.27 J/m², with a bare work function of 3.66 eV for PrHg and Hg–Ir nearest across (its joined cell's furthest atom, of Pr, moved 0.49 Å)", "another pair of endings ties with the first, in this ranking or in the potential's alone, so its values could have come first"], "bonding": "shortest distance across 2.57 Å (Pr–Ir, the film's atom first); contacts within 1.17 times their covalent radii and 0.7 Å of both atoms' shortest: Pr–Ir 15.7 per nm² at 2.57–3.32 Å, Hg–Ir 11.8 per nm² at 2.89–2.90 Å", "structure": {"cell_A": [[5.42, 0.0, 0.0], [-2.71, 4.694, 0.0], [0.0, 0.0, 38.4]], "symbols": "Ir Ir Ir Ir Ir Ir Ir Ir Ir Ir Ir Ir Ir Ir Ir Ir Ir Ir Ir Ir Ir Ir Ir Ir Hg Pr Hg Pr Hg Pr Hg Pr Hg Pr Hg Pr", "substrate_atoms": 24, "positions_from_the_learned_potential_A": [[1.36, 0.78, 6.79], [0.0, 1.56, 8.96], [0.0, 0.0, 11.16], [1.35, 0.79, 13.4], [-0.0, 1.57, 15.7], [0.0, 0.01, 17.93], [0.0, 3.13, 6.79], [-1.35, 3.91, 8.96], [-1.36, 2.35, 11.16], [-0.0, 3.12, 13.4], [-1.39, 3.9, 15.56], [-1.35, 2.35, 17.94], [4.07, 0.78, 6.79], [2.71, 1.56, 8.96], [2.71, -0.0, 11.16], [4.07, 0.79, 13.4], [2.71, 1.6, 15.56], [-0.0, 4.69, 17.58], [2.71, 3.13, 6.79], [1.36, 3.91, 8.96], [1.36, 2.35, 11.16], [2.71, 3.13, 13.36], [1.38, 3.9, 15.56], [1.35, 2.35, 17.94], [-0.02, 1.59, 31.61], [2.69, 3.15, 30.72], [2.69, 0.03, 29.66], [-0.03, 1.59, 28.41], [2.68, 3.16, 27.36], [2.68, 0.04, 26.17], [-0.03, 1.6, 25.06], [2.69, 3.16, 23.58], [2.69, 0.03, 23.1], [-0.02, 1.6, 20.84], [2.69, 3.16, 20.36], [2.69, 0.03, 20.1]], "relaxed_positions_A": [[1.36, 0.78, 6.79], [0.0, 1.56, 8.96], [0.0, 0.0, 11.16], [1.34, 0.79, 13.39], [-0.01, 1.57, 15.69], [-0.02, 0.02, 17.91], [0.0, 3.13, 6.79], [-1.35, 3.91, 8.96], [-1.36, 2.35, 11.16], [-0.01, 3.13, 13.39], [-1.39, 3.9, 15.56], [-1.37, 2.36, 17.9], [4.07, 0.78, 6.79], [2.71, 1.56, 8.96], [2.71, 0.0, 11.16], [4.06, 0.79, 13.39], [2.7, 1.6, 15.56], [-0.03, 4.71, 17.59], [2.71, 3.13, 6.79], [1.36, 3.91, 8.96], [1.36, 2.35, 11.16], [2.7, 3.14, 13.35], [1.36, 3.91, 15.56], [1.33, 2.36, 17.92], [0.01, 1.56, 31.5], [2.72, 3.13, 30.62], [2.72, -0.0, 29.56], [0.0, 1.56, 28.31], [2.71, 3.13, 27.25], [2.71, 0.01, 26.06], [0.0, 1.57, 24.96], [2.71, 3.14, 23.55], [2.7, 0.01, 23.12], [0.0, 1.57, 20.82], [2.71, 3.13, 20.34], [2.71, 0.01, 20.15]], "largest_force_eV_per_A": 0.044}, "notes_on_the_results": {"warnings": ["In the joined cell, through much of the slab of PrHg, some distances between neighbours have changed by about 0.4 Å beyond any strain, so it may no longer have the structure that is named."]}, "run_times": ["structure search with the learned potential PET-MAD and D3 (36 atoms): 58 s on 16 vCPUs (AMD EPYC).", "r²SCAN+rVV10 relaxation of a slab in our DFT code, 5 runs (12 to 36 atoms): 29 to 194 s each on 16 vCPUs (AMD EPYC, Intel Xeon).", "r²SCAN+rVV10 single point of a slab in our DFT code, 5 runs (12 to 36 atoms): 33 to 178 s each on 16 vCPUs (AMD EPYC, Intel Xeon)."]}